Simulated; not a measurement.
{"subject": "A step of wet etching: the Si–F bond of Si(OSiH₃)₃–F, attacked in water by OH⁻, with 3 further water molecules", "context": "The cluster is a free molecule that stands for one site of fluorinated SiO₂, with no lattice to hold it. The etchant is met in TMAH, KOH and ammonia baths. Clusters and etchants are crossed systematically, so this needn't be a workable etch, and one step's rate isn't a film's etch rate.", "cluster_smiles": "[SiH3]O[Si:1](O[SiH3])(O[SiH3])[F:2]", "etchant_smiles": "[OH-:3]", "numbered_atoms": "1 is the centre, 2 leaves it, and 3 or an atom like it attacks. Protons on N, O, S and halogens are free to move, so the names are of the starting forms.", "total_charge": -1, "method": {"search": "A learned potential (OrbMol-v2), with a correction for the solvent that we fitted to DFT, searched at random for the complexes, intermediates and saddles, with protons passing directly or by way of the other molecules. It kept only paths on which the named etchant breaks the named bond, though a water may bind the centre too, and which leave the cluster's other bonds whole. So an attack by another of the molecules, on another bond or on a capping group may be faster. Most of that search ran on a quicker network that we taught to copy the potential, which then refined the lowest. All structures are closed shells, so no path by way of radicals, or of the solid's own electrons and holes, was searched.", "structures_and_vibrations": "B3LYP-D4 in PySCF, in a C-PCM continuum of water with SMD's radii (but at least 2 Å for metals), then converged the lowest candidates, followed each saddle downhill to both its ends by relaxations in short steps, and gave the vibrations, by differences of its forces. Its basis is def2-SVP on H to F, and def2-TZVP on heavier atoms without the main groups' f functions, with diffuse functions on N, chalcogens and halogens. Every structure, vibration and energy here is from DFT or beyond. ", "energies": "Final energies are single points by PySCF, in the def2-TZVPD basis with density fitting, in SMD's continuum of water at 25 °C, with SMD18's radii for Br and I and at least 2 Å for each metal. Elements past Kr have def2's scalar-relativistic core potentials, and there is no other relativity, no spin–orbit coupling and no counterpoise correction. The second continuum is C-PCM, with 1.2 times the van der Waals radii (1.32 Å for H, and at least 2.4 Å for metals) and no surface tensions. The values in a vacuum are on the same structures. There most ions with two or more negative charges don't bind their last electrons, which only the basis holds in. CCSD(T) is a composite estimate of its basis limit in a vacuum, with ωB97M-V's solvation energy added: Hartree–Fock in quadruple zeta, MP2's correlation extrapolated from triple and quadruple zeta (both by PySCF), and Psi4's DLPNO-CCSD(T) less its local MP2 in triple zeta, with its normal cut-offs, but for a tight one on pairs and looser ones on triples. The bases are jun-cc-pV(n+d)Z for H, B to F and Al to Cl, cc-pwCVnZ for the d block, and aug-cc-pwCVnZ less its highest diffuse shell for the heavier p block, with core potentials from Cu on. The d block's outer cores and the heavier p block's d shells are correlated, and other cores are frozen. On 14 small reactions of ours, the local approximation was 0.014 eV (0.6% of their mean size) from canonical CCSD(T) on average, and at most 0.04 eV (3%), and bound every complex a little too weakly.", "charges_and_bond_orders": "Charges, Wiberg's bond orders (both in intrinsic atomic orbitals) and frontier levels are ωB97M-V's in SMD. Atoms are numbered by their lines in that point's own structure, and angles are in degrees.", "free_energies": "A free energy adds to each method's energy the zero-point and thermal terms of a rigid rotor and harmonic oscillator, with Grimme's free-rotor entropy for soft modes, at 1 mol/L. Each state is the lowest arrangement that was found for it, with no symmetry number or entropy of conformers, so values are for one bond. Changes of conformer and of hydrogen bonds, the moves of protons away from an intermediate's centre or within the reactants' and products' complexes, and a metal's uptake of water are all taken to be fast.", "barriers_and_rates": "The barrier is the largest rise in free energy along the path, from the separate reactants, their complex, or any intermediate that is reached before that rise's top. B3LYP-D4, with estimated thermal terms, judges which minima off the path are so reached. But where such a minimum seemed deep enough to raise the barrier, and its way in lay within about 30 kJ/mol of that top, ωB97M-V at 25 °C settles it for all methods. Every method's barrier is along the path that is lowest by ωB97M-V, which needn't be its own lowest. Rates are Eyring's, with no tunnelling or recrossing. The continuum is that of pure water at 25 °C at every temperature, which is a rough stand-in for a hot or concentrated bath, and its own entropy is counted in the energy. Bringing molecules together costs a gas's entropy here, so a barrier from the separate reactants probably grows too fast with temperature, by roughly 15 kJ/mol in 100 K, and these rates give no reliable activation energy."}, "known_errors": "These calculations missed their check against measurements, in every method. On 31 measured rates of molecules in water, ωB97M-V's barriers are 13 kJ/mol (17%) off on average, which is over a hundredfold in rate. It orders 49 of 53 clearly different pairs of molecules' rates rightly, but its differences are about as far off as the measured ones are large. Against 19 etch rates of Si, Ge and their compounds, each taken as one site's barrier, it's 27 kJ/mol (30%) off, and orders only 16 of 21 clear pairs rightly, so it doesn't predict selectivities. Its 22 activation energies are 30 kJ/mol (51%) too low on average. No molecule tested an oxidation, fluoride's attack on Si, or any bond of Si or Ge but Si–O, and nothing tested HfO₂, ZrO₂, a low-k film or any III–V compound but AlN. Water's own path also runs in such a bath, so a barrier above water's doesn't mean that this etchant slows the step. In our own tests, three new searches in place of the one, with an earlier and less thorough way of following them up, moved 102 barriers by 4 kJ/mol (6%) on average, 13 of them by over 10, and by at most 26. Converging and vibrating the structures again in a triple-zeta basis on every atom moved 21 smaller cases' barriers by 1.2 kJ/mol (1.4%) on average, and by at most 4. The forces leave out the grid's response. Adding it, on a finer grid, moved 34 structures' free energies by 0.3 kJ/mol on average (0.4% of a typical barrier), and by at most 3.", "separate_reactants": {"about": "The zero of every level is the cluster alone at 1 mol/L, and the etchant together with its waters at 1 mol/L, each in the continuum.", "cluster": {"centre": "Si2", "centre's_charge": 2.02, "centre's_neighbours": [{"atoms": "Si2–F1", "group": "F, which leaves", "length_ang": 1.605, "bond_order": 0.63, "charge": -0.58, "hydrogen_bonds_accepted": 0}, {"atoms": "Si2–O3", "group": "O(Si)", "length_ang": 1.606, "bond_order": 0.75, "charge": -1.02, "hydrogen_bonds_accepted": 0, "angle_from_the_leaving_atom": 107}, {"atoms": "Si2–O5", "group": "O(Si)", "length_ang": 1.606, "bond_order": 0.75, "charge": -1.02, "hydrogen_bonds_accepted": 0, "angle_from_the_leaving_atom": 107}, {"atoms": "Si2–O7", "group": "O(Si)", "length_ang": 1.605, "bond_order": 0.75, "charge": -1.02, "hydrogen_bonds_accepted": 0, "angle_from_the_leaving_atom": 107}], "highest_filled_eV": -11.24, "lowest_empty_eV": 0.705}, "etchant_with_its_waters": {"molecules": "OH⁻ + 3 H₂O", "highest_filled_eV": -9.85}}, "mechanism": "associative: the centre takes a new group, and the bond breaks afterwards", "lowest_path_found": [{"point": "the reactants' complex", "molecules": "Si₄H₉O₃F + OH⁻ + 3 H₂O", "free_energy_at_25_C_kJ_per_mol": {"ωB97M-V": 32.7, "PBE0-D3(BJ)": 39.1, "r²SCAN-D4": 32.4, "LC-ωPBE-D3(BJ)": 38.1, "CCSD(T)": 39.5, "ωB97M-V in C-PCM": 36.2}, "energy_without_thermal_terms_by_ωB97M-V_kJ_per_mol": -38.8, "centre": "Si3", "centre's_charge": 2.0, "centre's_neighbours": [{"atoms": "Si3–F8", "group": "F, which leaves", "length_ang": 1.613, "bond_order": 0.62, "charge": -0.59, "hydrogen_bonds_accepted": 0}, {"atoms": "Si3–O2", "group": "O(Si)", "length_ang": 1.615, "bond_order": 0.73, "charge": -1.01, "hydrogen_bonds_accepted": 1, "angle_from_the_leaving_atom": 105}, {"atoms": "Si3–O4", "group": "O(Si)", "length_ang": 1.607, "bond_order": 0.75, "charge": -1.01, "hydrogen_bonds_accepted": 0, "angle_from_the_leaving_atom": 105}, {"atoms": "Si3–O6", "group": "O(Si)", "length_ang": 1.605, "bond_order": 0.76, "charge": -1.01, "hydrogen_bonds_accepted": 0, "angle_from_the_leaving_atom": 105}]}, {"point": "held point 1", "what": "No clearly lower saddle was found for this part, in which Si3–O9 forms. So B3LYP-D4 held that bond at a series of lengths, and relaxed each structure from its neighbour, starting from an arrangement that the learned potential had searched for. This is that scan's highest point.", "scan's_lengths_ang": [1.78, 1.91, 2.06, 2.23, 2.4, 2.57, 2.73], "scan's_B3LYP-D4_energies_above_a_minimum_with_the_bond_whole_kJ_per_mol": [28.6, 31.7, 43.8, 56.3, 63.9, 66.3, 66.0], "free_energy_at_25_C_kJ_per_mol": {"ωB97M-V": 39.3, "PBE0-D3(BJ)": 47.4, "r²SCAN-D4": 38.1, "LC-ωPBE-D3(BJ)": 47.1, "CCSD(T)": 49.7, "ωB97M-V in C-PCM": 39.3}, "energy_without_thermal_terms_by_ωB97M-V_kJ_per_mol": -42.1, "centre": "Si3", "centre's_charge": 1.97, "centre's_neighbours": [{"atoms": "Si3–F8", "group": "F, which leaves", "length_ang": 1.637, "bond_order": 0.58, "charge": -0.61, "hydrogen_bonds_accepted": 0}, {"atoms": "Si3–O2", "group": "O(Si)", "length_ang": 1.617, "bond_order": 0.74, "charge": -1.01, "hydrogen_bonds_accepted": 0, "angle_from_the_leaving_atom": 100}, {"atoms": "Si3–O4", "group": "O(Si)", "length_ang": 1.616, "bond_order": 0.73, "charge": -1.01, "hydrogen_bonds_accepted": 0, "angle_from_the_leaving_atom": 101}, {"atoms": "Si3–O6", "group": "O(Si)", "length_ang": 1.62, "bond_order": 0.74, "charge": -1.01, "hydrogen_bonds_accepted": 0, "angle_from_the_leaving_atom": 100}, {"atoms": "Si3–O9", "group": "OH", "length_ang": 2.57, "bond_order": 0.13, "charge": -0.9, "hydrogen_bonds_accepted": 2, "angle_from_the_leaving_atom": 179}]}, {"point": "intermediate 1", "what": "an adduct", "molecules": "Si₄H₁₀O₄F⁻ + 3 H₂O", "free_energy_at_25_C_kJ_per_mol": {"ωB97M-V": -27.7, "PBE0-D3(BJ)": -16.9, "r²SCAN-D4": -23.7, "LC-ωPBE-D3(BJ)": -21.5, "CCSD(T)": -19.3, "ωB97M-V in C-PCM": -28.7}, "energy_without_thermal_terms_by_ωB97M-V_kJ_per_mol": -116.3, "centre": "Si3", "centre's_charge": 1.9, "centre's_neighbours": [{"atoms": "Si3–F8", "group": "F, which leaves", "length_ang": 1.744, "bond_order": 0.47, "charge": -0.65, "hydrogen_bonds_accepted": 0}, {"atoms": "Si3–O2", "group": "O(Si)", "length_ang": 1.672, "bond_order": 0.67, "charge": -1.02, "hydrogen_bonds_accepted": 0, "angle_from_the_leaving_atom": 89}, {"atoms": "Si3–O4", "group": "O(Si)", "length_ang": 1.765, "bond_order": 0.52, "charge": -1.01, "hydrogen_bonds_accepted": 1, "angle_from_the_leaving_atom": 178}, {"atoms": "Si3–O6", "group": "O(Si)", "length_ang": 1.674, "bond_order": 0.65, "charge": -1.01, "hydrogen_bonds_accepted": 0, "angle_from_the_leaving_atom": 90}, {"atoms": "Si3–O9", "group": "OH", "length_ang": 1.684, "bond_order": 0.68, "charge": -0.88, "hydrogen_bonds_accepted": 1, "angle_from_the_leaving_atom": 89}]}, {"point": "saddle 1", "what": "Between the two ends of its descents, Si3–F8 breaks.", "unstable_mode_per_cm": "125i", "that_mode_mostly_changes": ["Si3–F8"], "free_energy_at_25_C_kJ_per_mol": {"ωB97M-V": -21.1, "PBE0-D3(BJ)": -6.3, "r²SCAN-D4": -16.8, "LC-ωPBE-D3(BJ)": -11.9, "CCSD(T)": -9.4, "ωB97M-V in C-PCM": -15.6}, "energy_without_thermal_terms_by_ωB97M-V_kJ_per_mol": -103.3, "centre": "Si3", "centre's_charge": 1.9, "centre's_neighbours": [{"atoms": "Si3–F8", "group": "F, which leaves", "length_ang": 2.126, "bond_order": 0.24, "charge": -0.64, "hydrogen_bonds_accepted": 2}, {"atoms": "Si3–O2", "group": "O(Si)", "length_ang": 1.681, "bond_order": 0.63, "charge": -1.04, "hydrogen_bonds_accepted": 0, "angle_from_the_leaving_atom": 177}, {"atoms": "Si3–O4", "group": "O(Si)", "length_ang": 1.648, "bond_order": 0.69, "charge": -1.01, "hydrogen_bonds_accepted": 0, "angle_from_the_leaving_atom": 83}, {"atoms": "Si3–O6", "group": "O(Si)", "length_ang": 1.645, "bond_order": 0.7, "charge": -1.02, "hydrogen_bonds_accepted": 0, "angle_from_the_leaving_atom": 83}, {"atoms": "Si3–O12", "group": "OH", "length_ang": 1.653, "bond_order": 0.74, "charge": -0.91, "hydrogen_bonds_accepted": 0, "angle_from_the_leaving_atom": 82}]}, {"point": "the products' complex", "molecules": "Si₄H₁₀O₄ + F⁻ + 3 H₂O", "free_energy_at_25_C_kJ_per_mol": {"ωB97M-V": -31.3, "PBE0-D3(BJ)": -30.1, "r²SCAN-D4": -33.7, "LC-ωPBE-D3(BJ)": -30.1, "CCSD(T)": -23.4, "ωB97M-V in C-PCM": -30.4}, "energy_without_thermal_terms_by_ωB97M-V_kJ_per_mol": -108.2, "centre": "Si3", "centre's_charge": 1.93, "centre's_neighbours": [{"atoms": "Si3–F8", "group": "F, which leaves", "length_ang": 3.555, "bond_order": 0, "charge": -0.69, "hydrogen_bonds_accepted": 3}, {"atoms": "Si3–O2", "group": "O(Si)", "length_ang": 1.625, "bond_order": 0.72, "charge": -1.02, "hydrogen_bonds_accepted": 0}, {"atoms": "Si3–O4", "group": "O(Si)", "length_ang": 1.622, "bond_order": 0.72, "charge": -1.01, "hydrogen_bonds_accepted": 0}, {"atoms": "Si3–O6", "group": "O(Si)", "length_ang": 1.642, "bond_order": 0.69, "charge": -1.01, "hydrogen_bonds_accepted": 1}, {"atoms": "Si3–O9", "group": "OH", "length_ang": 1.611, "bond_order": 0.82, "charge": -0.95, "hydrogen_bonds_accepted": 0}], "imaginary_modes_counted_as_real_per_cm": ["18i"]}], "barrier": {"at_25_C_kJ_per_mol": {"ωB97M-V": 39.3, "PBE0-D3(BJ)": 47.4, "r²SCAN-D4": 38.1, "LC-ωPBE-D3(BJ)": 47.1, "CCSD(T)": 49.7, "ωB97M-V in C-PCM": 39.3}, "range_over_the_methods_kJ_per_mol": 11.6, "that_range_as_percent_of_ωB97M-V's_barrier": 29, "by_ωB97M-V_it_runs": "from the separate reactants to held point 1", "its_parts_by_ωB97M-V_kJ_per_mol": {"energy_in_a_vacuum": -108.3, "the_continuum": 66.2, "zero_point_energy": 15.6, "thermal_enthalpy": -5.8, "minus_T_times_entropy": 71.7}, "the_same_rise_by_the_structures'_B3LYP-D4_kJ_per_mol": 52.0}, "rates": [{"celsius": 25, "barrier_by_ωB97M-V_kJ_per_mol": 39.3, "log10_of_the_rate_per_second_with_1_mol_per_L_of_etchant": {"ωB97M-V": 5.9, "PBE0-D3(BJ)": 4.5, "r²SCAN-D4": 6.1, "LC-ωPBE-D3(BJ)": 4.5, "CCSD(T)": 4.1, "ωB97M-V in C-PCM": 5.9}, "log10_of_the_dilute_rate_constant_from_the_separate_reactants_by_ωB97M-V_L_per_mol_s": 5.9}, {"celsius": 80, "barrier_by_ωB97M-V_kJ_per_mol": 51.6, "log10_of_the_rate_per_second_with_1_mol_per_L_of_etchant": {"ωB97M-V": 5.2, "PBE0-D3(BJ)": 4.0, "r²SCAN-D4": 5.4, "LC-ωPBE-D3(BJ)": 4.1, "CCSD(T)": 3.7, "ωB97M-V in C-PCM": 5.2}}], "net_reaction": {"about": "That bond's reaction with the neutral reagent, between separate molecules in the continuum with no explicit water, each at 1 mol/L but for water, which is pure. Against eight measured equilibria, ωB97M-V's net reactions are 28 kJ/mol (109%) too favourable for the four in which HF replaces a borate's OH, and 6 (47%) off on average for the rest. Against the NBS tables (Wagman et al., J. Phys. Chem. Ref. Data 11, Suppl. 2, 1982), ωB97M-V in SMD hydrates a lone HF 14 kJ/mol (43%) too weakly, and a water 4 kJ/mol (16%) too strongly, which by itself makes the side with HF too high.", "smiles": "F[Si](O[SiH3])(O[SiH3])O[SiH3] + O >> F + O[Si](O[SiH3])(O[SiH3])O[SiH3]", "free_energy_at_25_C_kJ_per_mol": {"ωB97M-V": 32.2, "PBE0-D3(BJ)": 30.5, "r²SCAN-D4": 34.5, "LC-ωPBE-D3(BJ)": 30.3, "CCSD(T)": 33.7, "ωB97M-V in C-PCM": 30.3}, "energy_without_thermal_terms_by_ωB97M-V_kJ_per_mol": 39.8}, "other_saddles_or_held_points": {"about": "These are the structures' own B3LYP-D4 energies, with no thermal terms, above the reactants' complex. None is on the paths above.", "list": [{"between": ["intermediate 1", "an adduct"], "is_a_saddle": true, "energy_kJ_per_mol": 8.5, "changing_bonds_ang": ["O–H 1.14", "O–H 1.47", "O–H 1.05", "O–H 1.31"]}, {"between": ["the reactants' complex", "an adduct"], "is_a_saddle": true, "energy_kJ_per_mol": 20.2, "changing_bonds_ang": ["Si–O 2.31"]}]}, "starts_in_the_search": 8672, "doubts": ["Some of these results are doubtful; see the notes after them."], "series": ["Si–F, with OH or OSiH₃ on the centre, in which what changes is the number of OSiH₃ groups on the centre", "Si(OSiH₃)₃–F with each etchant"], "structures_ang": {"the separate cluster": ["F -1.086 2.367 -0.563", "Si -0.433 0.937 -0.238", "O 0.934 1.213 0.558", "Si 2.558 0.988 0.772", "O -1.490 0.125 0.658", "Si -1.911 -0.629 2.069", "O -0.168 0.209 -1.644", "Si -0.313 -1.086 -2.662", "H 3.202 2.317 0.859", "H 2.765 0.236 2.030", "H 3.104 0.226 -0.376", "H -2.403 -1.984 1.737", "H -2.980 0.158 2.723", "H -0.724 -0.715 2.952", "H 1.004 -1.755 -2.765", "H -0.735 -0.583 -3.988", "H -1.322 -2.026 -2.122"], "the reactants' complex": ["Si 2.463 0.073 1.703", "O 0.844 0.409 1.845", "Si -0.302 1.479 1.456", "O 0.223 2.675 0.522", "Si 0.765 3.240 -0.934", "O -1.654 0.777 0.950", "Si -2.587 0.258 -0.312", "F -0.704 2.187 2.848", "O 0.389 -2.457 -0.672", "O -1.353 -3.439 -2.340", "O 0.504 0.107 -1.123", "O -0.411 -2.423 1.811", "H 3.031 0.011 3.069", "H 3.127 1.146 0.929", "H 2.630 -1.231 1.031", "H 2.127 2.735 -1.209", "H 0.802 4.716 -0.819", "H -0.164 2.857 -2.019", "H -2.286 -1.149 -0.641", "H -2.394 1.127 -1.493", "H -3.994 0.359 0.144", "H 1.264 -2.861 -0.761", "H -2.122 -2.862 -2.228", "H -0.661 -3.069 -1.690", "H 0.253 0.213 -2.050", "H 0.482 -0.897 -0.962", "H -0.186 -1.525 2.098", "H -0.085 -2.456 0.848"], "held point 1": ["Si 0.262 -0.605 -3.310", "O -0.993 -0.749 -2.251", "Si -1.419 -1.172 -0.749", "O -1.927 0.028 0.208", "Si -2.035 0.617 1.741", "O -0.603 -2.385 -0.052", "Si 0.830 -2.710 0.710", "F -2.835 -1.930 -1.067", "O 0.797 0.009 -0.200", "O 0.030 2.380 -0.912", "O 1.064 3.463 1.435", "O 1.803 0.848 2.025", "H -0.235 -1.049 -4.633", "H 1.394 -1.467 -2.897", "H 0.705 0.803 -3.404", "H -3.421 0.412 2.229", "H -1.732 2.063 1.724", "H -1.094 -0.095 2.636", "H 0.739 -4.155 1.050", "H 2.002 -2.532 -0.173", "H 0.978 -1.959 1.973", "H 1.355 2.587 1.781", "H -0.935 2.334 -0.976", "H 0.322 1.429 -0.664", "H 1.579 -0.239 -0.711", "H 0.634 3.213 0.585", "H 1.345 0.388 2.743", "H 1.392 0.473 1.160"], "intermediate 1": ["Si -0.010 0.771 -3.095", "O 0.678 -0.499 -2.309", "Si 0.622 -1.014 -0.720", "O -0.267 0.422 -0.209", "Si -1.768 0.530 0.443", "O -0.654 -1.986 -0.239", "Si -0.979 -3.594 -0.299", "F 1.528 -2.433 -1.176", "O 1.856 -0.598 0.348", "O 1.199 2.650 0.275", "O 0.523 2.667 2.924", "O 1.207 -0.076 3.016", "H 0.299 0.596 -4.536", "H 0.546 2.073 -2.655", "H -1.485 0.795 -2.935", "H -1.881 -0.152 1.756", "H -2.825 0.005 -0.458", "H -2.035 1.977 0.658", "H -0.036 -4.380 0.536", "H -2.350 -3.777 0.239", "H -0.945 -4.112 -1.689", "H 2.596 -1.222 0.327", "H 0.829 3.353 -0.279", "H 0.691 1.835 0.029", "H 0.738 2.758 1.962", "H -0.437 2.791 2.976", "H 1.422 -0.248 2.073", "H 0.939 0.869 3.035"], "saddle 1": ["Si -0.155 4.142 1.364", "O -0.871 3.164 0.266", "Si -0.705 1.537 -0.122", "O 0.772 1.298 0.569", "Si 1.733 0.040 1.014", "O -1.994 0.948 0.713", "Si -2.752 -0.494 0.941", "F -0.462 -0.494 -0.700", "O 1.113 -1.042 -2.872", "O 2.070 -3.506 -1.805", "O -0.173 -3.101 -0.286", "O -0.858 1.742 -1.755", "H 1.254 4.440 1.000", "H -0.911 5.419 1.398", "H -0.171 3.545 2.726", "H 2.784 0.620 1.889", "H 2.397 -0.599 -0.144", "H 0.987 -0.974 1.794", "H -3.238 -1.082 -0.329", "H -1.893 -1.465 1.656", "H -3.931 -0.202 1.797", "H 1.541 -1.886 -2.615", "H 1.311 -3.428 -1.174", "H 2.859 -3.337 -1.269", "H 0.562 -0.821 -2.091", "H -0.311 -2.127 -0.386", "H -0.857 0.910 -2.249", "H -0.102 -3.246 0.669"], "the products' complex": ["Si 1.835 -3.151 -1.867", "O 0.909 -1.819 -1.582", "Si 0.608 -0.546 -0.618", "O 0.399 0.782 -1.525", "Si -0.548 1.632 -2.571", "O -0.814 -0.809 0.158", "Si -1.631 -2.028 0.929", "F 1.675 1.295 2.230", "O 1.839 -0.381 0.408", "O 0.400 3.221 1.035", "O -1.956 1.776 0.986", "O -0.645 0.721 3.408", "H 3.270 -2.780 -1.877", "H 1.447 -3.696 -3.188", "H 1.593 -4.166 -0.814", "H -1.960 1.198 -2.449", "H -0.430 3.070 -2.239", "H -0.073 1.398 -3.955", "H -2.022 -3.062 -0.058", "H -0.769 -2.638 1.969", "H -2.835 -1.430 1.544", "H 1.785 0.308 1.164", "H 0.812 3.368 0.171", "H 0.952 2.516 1.475", "H -1.691 0.926 0.593", "H -1.143 2.334 0.929", "H 0.246 0.902 3.018", "H -1.257 1.059 2.727"]}, "notes_on_the_results": {"doubts": ["The highest point of the climb is held point 1, and no saddle, so the barrier is only a rough one."]}, "run_times": ["search by a learned potential (OrbMol-v2) plus a model of solvation (28 atoms): 860 s on 32 vCPUs (AMD EPYC).", "convergence of saddles, with the descents to their ends, by B3LYP-D4 in C-PCM water, in PySCF, 4 runs (28 atoms): 609 to 849 s each on 16 vCPUs (AMD EPYC).", "relaxation of the lowest candidates by B3LYP-D4 in C-PCM water, in PySCF, 3 runs (28 atoms): 494 to 670 s each on 16 vCPUs (AMD EPYC).", "vibrations by B3LYP-D4 in C-PCM water, in PySCF, 6 runs (28 atoms): 537 to 882 s each on 32 vCPUs (AMD EPYC, Intel Xeon).", "def2-TZVPD single points in PySCF, in four functionals in SMD water, and in ωB97M-V also in C-PCM and a vacuum, 8 runs (28 atoms): 523 to 679 s each on 8 vCPUs (AMD EPYC).", "search by a learned potential (OrbMol-v2) plus a model of solvation, 5 runs (11 to 28 atoms): 147 to 1,452 s each on 16 vCPUs (AMD EPYC).", "relaxed scan of a bond by B3LYP-D4 in C-PCM water, in PySCF (28 atoms): 404 s on 16 vCPUs (Intel Xeon).", "relaxation of the lowest candidates by B3LYP-D4 in C-PCM water, in PySCF, 2 runs (17 to 18 atoms): 213 to 395 s each on 8 vCPUs (AMD EPYC).", "vibrations by B3LYP-D4 in C-PCM water, in PySCF, 2 runs (17 to 18 atoms): 227 to 315 s each on 16 vCPUs (AMD EPYC).", "relaxation of the lowest candidates by B3LYP-D4 in C-PCM water, in PySCF, 3 runs (2 to 11 atoms): 12 to 108 s each on 4 vCPUs (AMD EPYC).", "vibrations by B3LYP-D4 in C-PCM water, in PySCF, 3 runs (2 to 11 atoms): 7 to 101 s each on 4 vCPUs (AMD EPYC).", "search by a learned potential (OrbMol-v2) plus a model of solvation, 2 runs (2 to 3 atoms): 10 to 11 s each on 4 vCPUs (AMD EPYC).", "def2-TZVPD single points in PySCF, in four functionals in SMD water, and in ωB97M-V also in C-PCM and a vacuum, 5 runs (2 to 18 atoms): 11 to 286 s each on 4 vCPUs (AMD EPYC)."]}